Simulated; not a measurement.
{"formula": "Zr2Pd2Ag", "space_group": "P4/mbm", "property": "orbital make-up of the electronic states", "method": {"name": "r²SCAN, with Löwdin's projections of the states", "program": "our DFT code", "known_error": "In our tests on 61 crystals, our DFT code and VASP agreed within 0.05 eV on a centre and 1 point on a share nine times in ten, but another choice of orbitals often changes a share by 10 to 60% of itself, and typically moves a centre by 0.1 eV, or by 0.3 for an early metal's d and 0.7 for a metal's p."}, "notes": ["Our DFT code projects the states on free atoms' orbitals, made orthogonal by Löwdin's method, and our own script averages over energy, so counts and shares are approximate.", "A shell's centre is the mean energy of the middle 80% of its filled states, over all its element's atoms, and its marks are the means around their 10% and 90% points. Its count includes its share of the bonds, so a formally empty shell has one too.", "Energies are from the Fermi level, and states are counted down to −12 eV, or −17 for Zr 4d. A shell may have gaps between its marks, so its centre is a mean and needn't be a level. Weight in a distant band can pull a mark far out, and the centre too.", "Densities of states are of both spins, and are converged to about 5%, except beside narrow peaks and in dips. Those at the Fermi level are averaged over about 0.1 eV, so beside a steep edge they take in its tail.", "The rest of the states lies in shells that aren't named, such as most elements' outer s, or in no orbital, as between the atoms. Most metals' empty p shells aren't projected on, so their neighbours' counts and shares take in part of that weight."], "structure": {"cell": {"a": 7.501, "c": 3.337}, "sites": [["Zr", "4g", 0.1712, 0.6712, 0], ["Pd", "4h", 0.3703, 0.8703, 0.5], ["Ag", "2b", 0, 0, 0.5]], "relaxed_in": "r²SCAN", "starting_structure": "a calculated one from the Alexandria database"}, "values": {"filled_shells": {"Zr 4d": {"electrons_per_atom": 3.0, "centre_eV": -2.41, "lower_mark_eV": -5.2, "upper_mark_eV": -0.3}, "Pd 4d": {"electrons_per_atom": 9.2, "centre_eV": -4.01, "lower_mark_eV": -5.3, "upper_mark_eV": -2.8}, "Ag 4d": {"electrons_per_atom": 9.8, "centre_eV": -4.79, "lower_mark_eV": -5.5, "upper_mark_eV": -3.4}}, "states_at_the_fermi_level_per_eV_per_atom": 0.77, "mean_states_per_eV_per_atom_in_ranges_from_the_fermi_level": {"−1.5 to 0 eV": 0.56, "−0.3 to 0 eV": 0.66, "0 to 0.3 eV": 0.82, "0 to 1.5 eV": 0.72}, "shares_at_the_fermi_level_percent": {"Zr 4d": 70, "Pd 4d": 8, "Ag 4d": 3, "the rest": 19}, "states_at_the_fermi_level_per_eV_per_atom_of_its_element": {"Zr 4d": 1.34, "Pd 4d": 0.16, "Ag 4d": 0.1}}, "ground_state": {"method": "r²SCAN", "program": "our DFT code", "energy_above_hull_meV_per_atom": 40, "magnetic_order": "none"}, "notes_on_the_results": {"notes": ["Within 1.5 eV of the Fermi level the density of states, per eV and atom and averaged over about 0.1 eV, is highest (1.32) at +0.95 eV. It stays above half of that from +0.58 to +1.13 eV. Within 1.5 eV of the Fermi level it is lowest (0.23) at +1.30 eV."]}, "run_times": {"this_property": ["Our DFT code, r²SCAN single point with density of states (10 atoms, 275 k-points, 1,620-point k-mesh for the density of states): 18 s on 16 vCPUs (AMD EPYC)."]}}